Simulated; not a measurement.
{"formula": "C5H4CuO4", "space_group": "P4_12_12", "property": "electric field gradients and quadrupole couplings", "method": {"name": "r²SCAN+rVV10", "program": "dft", "known_error": "In our tests on 74 crystals, none a known magnet or with a U, 83 quadrupole couplings lay typically 10% from the measured ones, but small ones can be far off, and in four salts with nearly degenerate d orbitals Fe's Mössbauer splittings were mostly 1.6 to 3 times too large."}, "notes": ["The gradients are for atoms at rest. Vzz is the tensor's principal value of largest size. A coupling is the size of eQVzz/h, for the isotope's tabulated quadrupole moment Q (Stone, IAEA, INDC(NDS)-0833, 2021). A site's number counts its element's sites in the structure's order.", "The gradients are those of the magnetic state, whose order, uneven filling of the orbitals or slight distortion can give a site a gradient or an asymmetry that the structure's symmetry forbids. Where it makes a site's atoms differ, the largest is given. An NQR line leaves out the hyperfine field of that order, which would split it.", "Our tests had no ²H. Where water or a CH₃, NH₃ or NH₄ group turns, a measured coupling is an average, and can be far smaller.", "The remaining notes are on the crystal's structure and ground state.", "r²SCAN binds monovalent Cu in oxides too weakly against divalent Cu and the metal, by about 0.1 eV for each Cu atom in our test against measurement. So it makes Cu₂O unstable against CuO and Cu, though the real one is stable.", "Without a U, the gap in r²SCAN+rVV10 of a compound with moments on an open d shell can be several times too narrow.", "r²SCAN+rVV10 can choose the wrong magnetic order, or give one to a crystal that really has none."], "caution": "Some of these results are doubtful; see the notes after them.", "values": {"sites": {"Cu": {"Vzz_1e21_V_per_m2": -7.51, "asymmetry": 0.11, "Vzz_axis": "at 90° to its shortest bond (to O)", "isotope": "63Cu", "quadrupole_coupling_size_MHz": 40.0, "highest_NQR_line_MHz": 20.0}, "H1": {"Vzz_1e21_V_per_m2": 2.93, "asymmetry": 0.05, "isotope": "2H", "quadrupole_coupling_size_MHz": 0.202, "highest_NQR_line_MHz": 0.154}, "H2": {"Vzz_1e21_V_per_m2": 2.88, "asymmetry": 0.04, "isotope": "2H", "quadrupole_coupling_size_MHz": 0.199, "highest_NQR_line_MHz": 0.151}, "C1": {"Vzz_1e21_V_per_m2": -2.02, "asymmetry": 0.85}, "C2": {"Vzz_1e21_V_per_m2": 3.7, "asymmetry": 0.44}, "C3": {"Vzz_1e21_V_per_m2": 2.63, "asymmetry": 0.38}, "O1": {"Vzz_1e21_V_per_m2": 10.8, "asymmetry": 0.98, "isotope": "17O", "quadrupole_coupling_size_MHz": 6.67, "highest_NQR_line_MHz": 1.77}, "O2": {"Vzz_1e21_V_per_m2": 9.54, "asymmetry": 0.8, "isotope": "17O", "quadrupole_coupling_size_MHz": 5.9, "highest_NQR_line_MHz": 1.61}}}, "structure": {"cell": {"a": 6.601, "c": 11.886}, "sites": [["Cu", "4a", 0.2294, 0.2294, 0], ["H", "8b", 0.039, 0.6273, 0.7532], ["H", "8b", 0.1534, 0.7387, 0.6262], ["C", "4a", 0.8749, 0.8749, 0], ["C", "8b", 0.0365, 0.8713, 0.0866], ["C", "8b", 0.1654, 0.7052, 0.7151], ["O", "8b", 0.0244, 0.8023, 0.4235], ["O", "8b", 0.0148, 0.7529, 0.1688]], "relaxed_in": "r²SCAN+rVV10", "starting_structure": "a measured one from the Crystallography Open Database"}, "ground_state": {"method": "r²SCAN+rVV10", "program": "dft", "energy_above_hull_meV_per_atom": 207, "magnetic_order": "antiferromagnetic"}, "notes_on_the_results": {"notes": ["Among the atoms of Cu, Vzz lies along 4 different directions.", "By Löwdin's projections, Cu's d orbitals hold 9.28 electrons, and dxy + dx²−y² − (dxz + dyz)/2 − dz² is −0.60, with z along the axis of Vzz. These counts move charge from anions to cations, so they compare only between sites with like neighbours, and to about 0.03 electron. A positive imbalance makes Vzz more positive, but uneven p orbitals, which aren't counted, often outweigh it.", "Where the asymmetry is near 1, Vzz's sign and axis say little.", "The remaining notes are on the crystal's structure and ground state.", "Its volume ends 6% smaller than in the measured structure from which it began."]}, "run_times": {"this_property": ["r²SCAN+rVV10 single point with electric field gradients (56 atoms, 72 k-points, spin-polarised): 1.7 min on 16 vCPUs (AMD EPYC).", "r²SCAN+rVV10 single point (56 atoms, 72 k-points, spin-polarised): 2.4 min on 16 vCPUs (AMD EPYC).", "Together these used 65 vCPU-minutes."]}}